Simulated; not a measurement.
{"step": "MoH2Cp2* → MoHCp2* + H*", "abbreviations": {"Cp": "cyclopentadienyl, C5H5"}, "face": "Mo₅Si₃(110)", "about": "Part of a network of reactions for the thermal atomic layer deposition of Mo5Si3 on itself. The slab was cut from the crystal at rev-vdW-DF2's lattice (a = 9.661, c = 4.905 Å), and is 6.8 Å thick, with its lowest 39% of atoms held and Si outermost. In rev-vdW-DF2 it had the lowest surface energy of 18 endings of 3 low-index faces that aren't polar, each in its smallest cell, at chemical potentials midway between those of the film's equilibria with its two neighbouring solids. In rev-vdW-DF2's tests of this slab with Cl, CO and an adatom, a finer k-mesh than the energies' moved an energy of adsorption by up to 0.01 eV (0.7%), a wider cell (where the site was the same) by 0.010 eV (0.5%), and more held layers by 0.11 eV (5.8%), where the percentages are of those energies' mean size.", "method": "Plane-wave PAW DFT in our DFT code. rev-vdW-DF2 made the structures and vibrations, from starts that learned potentials proposed, and r²SCAN+rVV10, optB88-vdW and RPBE are single points on those structures. optB88-vdW is close kin to rev-vdW-DF2, so their agreement shows little, and RPBE has no dispersion, so it binds large fragments too weakly. A star marks what is adsorbed. Each fragment is alone in its cell on a clean face, where a film that grows is crowded and rough. Energies are electronic, with no zero-point energy unless they say so. The slab is Mo50Si40, with its lowest 35 atoms held, in a cell of 1.68 nm² by 25 Å, with a dipole correction. Its k-mesh is 2×2 shifted for structures and 3×3 shifted for energies, which are extrapolated from a Gaussian smearing of 0.2 eV. Each energy had a search for lower electronic states. rev-vdW-DF2's also tested for a magnet, and the other methods have spin only where it found one. Wavenumbers are with the slab held still, so by the reduced mass the stretch of a bond to one of its atoms is too low, by up to about half where that atom is much the lighter. Reactants and products are each at their lowest found, and apart, from runs that aren't among those timed here. For a metal complex that any cycle doses, a whole silane, H2, O2, O3 and N2O, that is only among the forms in which it lands from the gas. Free molecules and solids were relaxed in rev-vdW-DF2 too, in cells and meshes of their own, and each method has one cutoff for them and the slab. Atoms count as bonded within 1.22 times the sum of their covalent radii plus 0.1 Å, and hollows of different stacking aren't told apart.", "search": "The learned potential PET-MAD began 18 scans and 40 guesses with the bonds half made, and refined the lowest, which it also tried at 24 other places. Another learned potential climbed from 32 copies of the lowest tops. DFT tried 4 of the lowest paths, and a lower one may exist. Moves between sites and conformers are taken to be faster than the step. One calculator jumped between all these structures, which is the likely cause of any warning on its trajectory's energy.", "known_errors": ["Against 15 barriers of small molecules on Ru, Rh, Ir and NiAl, derived from measurements (three are those of functionals that match molecular beams, one of them RPBE), the mean absolute error was 0.41 eV (46% of the mean size) in rev-vdW-DF2, 0.50 (55%) in r²SCAN+rVV10, 0.35 (39%) in optB88-vdW and 0.16 (18%) in RPBE. On average rev-vdW-DF2 put the 7 from the gas 0.56 eV (77%) too low, the 5 splittings on the surface 0.29 eV (31%) too low and the 3 recombinations 0.28 eV (22%) too high. In rev-vdW-DF2, 29 differences between them of over 0.2 eV (0.87 on average) were 58% off, and 86% had the right sign. So rev-vdW-DF2 missed our pass mark (0.2 eV and 25%, with differences under 50% off and 85% right in sign). RPBE met it. Trends between faces are barely tested. No measured case had a halogen, a precursor or a large ligand, or was on Mo or a silicide.", "In all 26 whole reactions that were checked against tabulated enthalpies (of metal halides, carbonyls and RuO₄), all four methods put the way from the gaseous precursor to the film too far uphill, by a mean 1.6 to 1.9 eV a molecule (47% to 57% of the mean size). Their spread doesn't show this error, and how it's shared among the steps is unknown.", "A random 162 steps were searched again on PET-MAD alone, about three times as hard and from another seed. In rev-vdW-DF2 its top was over 0.1 eV lower (about 14% of a typical barrier) in 24, and that much higher in 11. Only 10 of the lower ones were converged saddles that lead to the products, and those were at most 0.5 eV lower.", "As a test of the program alone, VASP made r²SCAN+rVV10 single points on the same structures for 1099 steps of smaller fragments without spin. Its barriers differed from our DFT code's by a mean 0.004 eV (0.6% of their mean size), and by at most 0.03."], "outcome": "The top is a saddle that was converged on DFT's forces, with a negative curvature along its mode. DFT relaxations from its two sides gave the structures before and after it. Those could stop at 0.05 eV/Å, so either may be a shelf and no true minimum.", "top_above_the_reactants_eV": {"rev-vdW-DF2": 0.23, "r²SCAN+rVV10": 0.25, "optB88-vdW": 0.22, "RPBE": -0.17, "range": "0.42 eV, 193% of their mean size (0.03 eV without RPBE)"}, "top_above_the_free_molecule_eV": {"rev-vdW-DF2": -1.34, "r²SCAN+rVV10": -1.46, "optB88-vdW": -1.42, "RPBE": -0.06, "range": "1.40 eV, 131% of their mean size (0.12 eV without RPBE)", "signs": "agree"}, "reaction_energy_eV": {"rev-vdW-DF2": -0.84, "r²SCAN+rVV10": -0.91, "optB88-vdW": -0.7, "RPBE": -0.79, "range": "0.21 eV, 26% of their mean size (0.21 eV without RPBE)", "signs": "agree"}, "rates": {"about": "By transition-state theory, at kT/h over the highest in free energy of the top and the two sides, with no tunnelling, diffusion or count of equivalent paths. Where two fragments meet, a constant is per site, and is to be multiplied by both coverages. The adsorbate's atoms vibrate harmonically on a rigid slab, with imaginary modes and those under 50 cm⁻¹ raised to that, which understates the entropy of what is loosely bound.", "°C": [200, 300, 400], "forward": {"rev-vdW-DF2_zero_point_change_to_the_top_eV": -0.08, "rev-vdW-DF2_prefactor_over_the_top_at_300_°C_per_s": "3.1e+13", "log10_rate_constant_per_s": {"rev-vdW-DF2": [11.7, 12.1, 12.4], "r²SCAN+rVV10": [11.6, 12.0, 12.3], "optB88-vdW": [11.9, 12.2, 12.5], "RPBE": [13.0, 13.1, 13.1], "range": [1.4, 1.1, 0.8], "range_without_RPBE": [0.3, 0.2, 0.2]}}, "backward": {"rev-vdW-DF2_zero_point_change_to_the_top_eV": -0.02, "rev-vdW-DF2_prefactor_over_the_top_at_300_°C_per_s": "1.2e+14", "log10_rate_constant_per_s": {"rev-vdW-DF2": [2.8, 4.8, 6.3], "r²SCAN+rVV10": [1.9, 4.1, 5.7], "optB88-vdW": [4.4, 6.2, 7.4], "RPBE": [4.6, 6.2, 7.4], "range": [2.7, 2.1, 1.7], "range_without_RPBE": [2.5, 2.1, 1.7]}}, "from_the_gas": {"about": "Of an ideal gas that is trapped at every collision, and then either leaves or takes this step, on 15 sites a nm².", "collisions_per_site_and_s_at_10_Pa": [5300.0, 4900.0, 4500.0], "log10_chance_per_collision": {"rev-vdW-DF2": [0.0, 0.0, 0.0], "r²SCAN+rVV10": [0.0, 0.0, 0.0], "optB88-vdW": [0.0, 0.0, 0.0], "RPBE": [-6.6, -6.1, -5.8], "range": [6.6, 6.1, 5.8], "range_without_RPBE": [0.0, 0.0, 0.0]}}}, "in_rev-vdW-DF2": {"apart": {"MoH2Cp2*": "H to 1 Mo (×2)", "MoHCp2*": "Mo to 1 Mo and 2 Si; C to 2 Mo; H to 1 Mo", "H*": "H to 2 Mo"}, "along_the_path": {"before": {"eV_against_the_top_on_the_structures_mesh": -0.17, "parting_Mo1–H22_Å": 1.87, "bonded": "Mo to 1 Mo and 2 Si; H to 1 Mo"}, "top": {"eV_against_the_top_on_the_structures_mesh": 0.0, "parting_Mo1–H22_Å": 2.42, "bonded": "Mo to 1 Mo and 2 Si; H to 1 Mo"}, "after": {"eV_against_the_top_on_the_structures_mesh": -0.33, "parting_Mo1–H22_Å": 3.4, "bonded": "Mo to 1 Mo and 2 Si; H to 2 Mo"}}, "at_the_top": {"bonds_to_the_slab_Å": {"Mo1–Si(s)": [2.52, 2.52], "Mo1–Mo(s)": [3.28], "H22–Mo(s)": [1.77]}, "own_bonds_Å": {"Mo1–C2": 2.31, "Mo1–C4": 2.35, "C2–C4": 1.43, "Mo1–C6": 2.36, "C4–C6": 1.42, "Mo1–C8": 2.32, "C6–C8": 1.43, "Mo1–C10": 2.33, "C2–C10": 1.43, "C8–C10": 1.43, "Mo1–C12": 2.35, "Mo1–C14": 2.46, "C12–C14": 1.44, "C14–C16": 1.43, "C16–C18": 1.41, "C12–C20": 1.44, "C18–C20": 1.4, "Mo1–H23": 1.7}, "bader_charge_e": -0.06, "bader_charges_e": {"Mo1": 1.02, "C2": -0.13, "C4": -0.11, "C6": -0.11, "C8": -0.1, "C10": -0.13, "C12": -0.22, "C14": -0.18, "C16": -0.04, "C18": -0.04, "C20": -0.04}, "work_function_eV": {"clean": 4.94, "with_it": 4.03}, "d_band_centre_of_the_bonded_atoms_when_clean_eV": -0.32, "largest_move_of_a_slab_atom_Å": 0.07, "wavenumbers_cm-1": "634i 37 43 60 79 107 122 126 155 166 184 197 296 341 363 373 552 554 574 581 590 592 694 729 748 767 805 810 811 816 824 836 843 859 896 907 921 990 995 998 1004 1046 1047 1048 1056 1110 1112 1234 1244 1321 1334 1356 1359 1403 1408 1414 1440 1741 1827 3061 3099 3102 3107 3117 3124 3129 3149 3171 3182", "structure_Å": "Mo1 0.00 0.00 2.06; C2 -0.50 2.13 2.81; H3 -0.18 3.04 2.31; C4 0.17 1.47 3.89; H5 1.12 1.76 4.31; C6 -0.63 0.37 4.30; H7 -0.38 -0.33 5.09; C8 -1.80 0.34 3.49; H9 -2.62 -0.36 3.57; C10 -1.74 1.45 2.59; H11 -2.53 1.78 1.91; C12 2.23 -0.67 2.41; H13 2.66 -0.61 1.41; C14 1.46 -1.78 2.93; H15 1.14 -2.65 2.37; C16 1.62 -1.77 4.34; H17 1.17 -2.48 5.02; C18 2.47 -0.70 4.71; H19 2.74 -0.43 5.73; C20 2.82 -0.01 3.54; H21 3.44 0.88 3.48; H22 0.80 -1.79 0.63; H23 -1.23 -1.15 1.80; Mo(s) 0.58 -1.09 -0.98; Si(s) -1.50 0.11 0.04; Si(s) 0.65 1.35 0.04"}}, "notes": ["MoH2Cp2* is taken as it lands from the gas, with no full bond from its Mo to the slab. A form with one may be much lower, and may be the one in which it lands on another face.", "Whatever has over nine atoms other than H is in a wider cell than the rest. Each energy is taken against its own cell's clean slab.", "In RPBE the reactant lies above the free molecule at this structure, so that method's rates here mean little.", "In RPBE the top lies below the reactants or the products, so the barrier is only the rise to the higher of those."], "run_times": ["a search for a fragment's poses with the learned potential PET-MAD (113 atoms): 1,590 s on 16 vCPUs (AMD EPYC).", "a search for a step's saddles with the learned potential PET-MAD (113 atoms): 1,893 s on 16 vCPUs (AMD EPYC).", "rev-vdW-DF2 search for a saddle and its ends in our DFT code, with the learned potential PET-MAD choosing the steps, 2 runs (113 atoms): 577 to 1,564 s each on 16 vCPUs (AMD EPYC).", "rev-vdW-DF2 relaxation of a slab in our DFT code (90 atoms): 49 s on 16 vCPUs (AMD EPYC).", "rev-vdW-DF2 single point on a slab in our DFT code, with a search for lower electronic states, 3 runs (90 to 113 atoms): 79 to 1,398 s each on 16 vCPUs (AMD EPYC, Intel Xeon).", "r²SCAN+rVV10 single point on a slab in our DFT code, with a search for lower electronic states, 2 runs (90 to 113 atoms): 182 to 500 s each on 16 vCPUs (AMD EPYC, Intel Xeon).", "optB88-vdW single point on a slab in our DFT code, with a search for lower electronic states, 2 runs (90 to 113 atoms): 110 to 248 s each on 16 vCPUs (AMD EPYC, Intel Xeon).", "RPBE single point on a slab in our DFT code, with a search for lower electronic states, 2 runs (90 to 113 atoms): 82 to 86 s each on 16 vCPUs (AMD EPYC).", "searches for saddles and their ends with a learned potential, and not DFT (113 atoms): 34 s on one shared H100.", "rev-vdW-DF2 force constants of an adsorbate by finite differences in our DFT code, 4 runs (113 atoms): 915 to 2,664 s each on 16 vCPUs (AMD EPYC, Intel Xeon)."]}